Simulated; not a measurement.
{"formula": "Y3HfP4", "space_group": "Cmmm", "property": "orbital make-up of the electronic states", "method": {"name": "r²SCAN, with Löwdin's projections of the states", "program": "our DFT code", "known_error": "In our tests on 61 crystals, our DFT code and VASP agreed within 0.05 eV on a centre and 1 point on a share nine times in ten, but another choice of orbitals often changes a share by 10 to 60% of itself, and typically moves a centre by 0.1 eV, or by 0.3 for an early metal's d and 0.7 for a metal's p."}, "notes": ["Our DFT code projects the states on free atoms' orbitals, made orthogonal by Löwdin's method, and our own script averages over energy, so counts and shares are approximate.", "A shell's centre is the mean energy of the middle 80% of its filled states, over all its element's atoms, and its marks are the means around their 10% and 90% points. Its count includes its share of the bonds, so a formally empty shell has one too.", "Energies are from the Fermi level, and states are counted down to −17 eV. A shell may have gaps between its marks, so its centre is a mean and needn't be a level. Weight in a distant band can pull a mark far out, and the centre too.", "Densities of states are of both spins, and are converged to about 5%, except beside narrow peaks and in dips. Those at the Fermi level are averaged over about 0.1 eV, so beside a steep edge they take in its tail.", "The rest of the states lies in shells that aren't named, such as most elements' outer s, or in no orbital, as between the atoms. Most metals' empty p shells aren't projected on, so their neighbours' counts and shares take in part of that weight.", "The d shell of Y is wide enough to take in part of the neighbours' states, so its weight in the filled states and at the Fermi level can be too high.", "These states are calculated without spin–orbit coupling, which would split Hf 5d."], "structure": {"cell": {"a": 7.876, "b": 11.086, "c": 3.916}, "sites": [["Y", "2a", 0, 0, 0], ["Y", "4f", 0.25, 0.25, 0.5], ["Hf", "2b", 0.5, 0, 0], ["P", "4h", 0.264, 0, 0.5], ["P", "4i", 0, 0.2577, 0]], "relaxed_in": "r²SCAN", "starting_structure": "a calculated one from the Alexandria database"}, "values": {"filled_shells": {"Y 4d": {"electrons_per_atom": 2.0, "centre_eV": null, "lower_mark_eV": null, "upper_mark_eV": -1.4}, "Hf 5d": {"electrons_per_atom": 2.8, "centre_eV": null, "lower_mark_eV": null, "upper_mark_eV": -1.3}, "P 3p": {"electrons_per_atom": 3.9, "centre_eV": -3.22, "lower_mark_eV": -4.7, "upper_mark_eV": -1.9}}, "states_at_the_fermi_level_per_eV_per_atom": 0.19, "mean_states_per_eV_per_atom_in_ranges_from_the_fermi_level": {"−1.5 to 0 eV": 0.12, "−0.3 to 0 eV": 0.17, "0 to 0.3 eV": 0.26, "0 to 1.5 eV": 0.37}, "shares_at_the_fermi_level_percent": {"Y 4d": 46, "Hf 5d": 28, "P 3p": 20, "the rest": 6}, "states_at_the_fermi_level_per_eV_per_atom_of_its_element": {"Y 4d": 0.24, "Hf 5d": 0.43, "P 3p": 0.077}}, "ground_state": {"method": "r²SCAN", "program": "our DFT code", "energy_above_hull_meV_per_atom": 12, "magnetic_order": "none"}, "notes_on_the_results": {"notes": ["Part of Y 4d lies far down, among the s bands, which pull its lower mark down to −9.7 eV, and can pull its centre too, which comes out at −3.67 eV, so neither is given as a value.", "Part of Hf 5d lies far down, among the s bands, which pull its lower mark down to −8.9 eV, and can pull its centre too, which comes out at −3.67 eV, so neither is given as a value.", "Within 1.5 eV of the Fermi level the density of states, per eV and atom and averaged over about 0.1 eV, is highest (0.52) at +1.25 eV. Within 1.5 eV of the Fermi level it is lowest (0.086) at −1.00 eV."]}, "run_times": {"this_property": ["Our DFT code, r²SCAN single point with density of states (8 atoms, 324 k-points, 1,700-point k-mesh for the density of states): 18 s on 16 vCPUs (AMD EPYC)."]}}